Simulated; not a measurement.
{"formula": "MnFeF4", "space_group": "P2_1/c", "property": "a calculation that gave no result", "of": {"calculation": "magnetocrystalline anisotropy", "settings": {"functional": "r2SCAN", "self-consistent": false}}, "method": {"name": "magnetocrystalline anisotropy, for the crystal as relaxed in r²SCAN+U (U = 1.7 eV on Mn and 2.5 eV on Fe)", "program": "dft"}, "notes": ["The remaining notes are on the crystal's structure and ground state.", "In our tests on five chlorides and bromides, the gap in r²SCAN with a U was up to 1.5 eV too narrow. We have tested no fluoride, whose gap may be several eV too narrow.", "r²SCAN+U can choose the wrong magnetic order, or give one to a crystal that really has none."], "structure": {"cell": {"a": 5.828, "b": 4.805, "c": 5.832, "beta": 110.69}, "sites": [["Mn", "2a", 0, 0, 0], ["Fe", "2d", 0.5, 0, 0.5], ["F", "4e", 0.1529, 0.1883, 0.3489], ["F", "4e", 0.3533, 0.7039, 0.6501]], "relaxed_in": "r²SCAN+U (U = 1.7 eV on Mn and 2.5 eV on Fe)", "starting_structure": "a guess, made by putting other elements into another crystal's structure, and relaxing or resizing it with learned potentials"}, "ground_state": {"method": "r²SCAN+U", "program": "dft", "energy_above_hull_meV_per_atom": 2, "magnetic_order": "antiferromagnetic"}, "notes_on_the_results": {"notes": ["The anisotropy is not settled, since the spins' response to spin–orbit coupling comes out unstable. An unstable response may be the method's fault, or the calculated collinear order may be no minimum."]}, "run_times": {"this_calculation": ["r²SCAN single point with force-theorem magnetic anisotropy, stopped by an error, 3 runs (12 atoms, 64 k-points, spin-polarised): 16 to 55 s each on 16 vCPUs, summing to 95 s."]}}